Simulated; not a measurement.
{"formula": "Ti2In5", "space_group": "P4/mbm", "property": "core-level shift in X-ray photoemission", "of": {"line": "Ti 2p", "reference": "titanium, in space group 194"}, "method": {"name": "r²SCAN without spin–orbit coupling, with a core electron lifted to the Fermi level on one atom in a supercell of 42 atoms, and the valence electrons relaxed (ΔSCF), with collinear spins in the supercells of both the crystal and the reference. Our own script subtracts the reference crystal's result", "program": "VASP 6.6.1", "known_error": "Our only tests on magnets were ten lines of Fe, Co, Ni, NiO, Co₃Sn₂S₂, CuBi₂O₄ and VN (to which r²SCAN gives moments), of which divalent Cu's lay 1.5 eV below the measured one, and the others from 0.7 below to 0.4 above, while in ionic oxides without moments most lines were about 1 eV too high. Those tests allowed no spin in the references, or in crystals without moments."}, "notes": ["A positive shift is a higher binding energy than the reference's. The initial-state part is from the level's depth in the ground state, and the screening part is positive where the hole is screened less well than in the reference. Satellites, vibrations and surfaces are left out.", "The reference was calculated at its measured structure.", "The remaining notes are on the crystal's structure and ground state.", "r²SCAN can give a metal moments that are too large, or that the real one lacks, and can choose the wrong order."], "caution": "Some of these results are doubtful; see the notes after them.", "structure": {"cell": {"a": 10.025, "c": 3.004}, "sites": [["Ti", "4g", 0.1796, 0.6796, 0], ["In", "2c", 0, 0.5, 0.5], ["In", "8j", 0.0641, 0.207, 0.5]], "relaxed_in": "r²SCAN", "starting_structure": "a measured one from the Crystallography Open Database"}, "values": {"binding_energy_from_the_fermi_level_eV": 453.95, "binding_energy_shift_eV": 0.15, "initial_state_part_eV": 0.38, "screening_part_eV": -0.23, "counted_from": "the Fermi level", "reference_counted_from": "the Fermi level"}, "ground_state": {"method": "r²SCAN", "program": "our DFT code", "energy_above_hull_meV_per_atom": 0, "magnetic_order": "antiferromagnetic"}, "notes_on_the_results": {"notes": ["The spins were started in the crystal's antiferromagnetic order. The calculated moment on Ti, if it is real, would split the line into a multiplet. That is left out, since the level is averaged over both spins, so a spectrum's tallest peak may lie elsewhere. The hole changes its atom's valence moment from 0.8 to 2.6 μB. A real line then has satellites, and this is the energy of its best screened part.", "In the reference, the hole changes its atom's moment from 0.0 to 2.2 μB, which is part of the screening there.", "The level's depth is from the crystal's own cell, and the screening part from two runs of the supercell with the same settings, with the hole and without. There the hole's atom is a species of its own, and the others may have softer PAW files. In the reference, the hole's atom was started with 2 μB, which lasts only with the hole, and the energy with the hole was minimised directly, since mixing can lose that moment. A moment can lower a hole's energy by tenths of an eV, so this shift shouldn't be set beside one that was calculated without spin. No other start or filling of the orbitals was tried. With the hole, the reference's other atoms take moments of up to 0.4 μB, so its energy may depend somewhat on the supercell's size."]}, "run_times": {"this_property": ["VASP, r²SCAN ground state with its core levels, 2 runs: 37 s (2 atoms, 6,776 k-points) and 47 min (14 atoms, 288 k-points, spin-polarised) on 16 vCPUs (AMD EPYC).", "VASP, r²SCAN ΔSCF core-level binding energy from a ground state and a core-hole run, 2 runs (spin-polarised): 47 min (36 atoms, 4×4×4 k-mesh) and 66 min (42 atoms, 36 k-points) on 16 vCPUs.", "Together these used 43 vCPU-hours.", "Its runs, timed or not, include those on its reference."]}}